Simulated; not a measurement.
{"material": "amorphous SiO₂/largely crystalline HfO₂ with an oxide layer of 75% Lu and 25% W", "family": "dipole layers between amorphous silica and largely crystalline hafnia", "design": {"dopant": "W", "codopant": "Lu", "share": 75}, "added_cations_1e14_per_cm2": {"Lu": 5.44, "W": 1.81}, "method": "Learned potentials made this structure. NEP89 quenched the two films, and PET-MAD relaxed them, and then, with every mass set to 25 u, melted the middle of the stack at 5000 K, held it at 3200 K for 4.5 ps, cooled it to 1400 K in 9 ps and then to 100 K, and relaxed it. r²SCAN at 500 eV (PAW, Γ point, dipole correction) then relaxed it for up to 12 steps, towards 0.12 eV/Å. Atoms tagged 0 stayed where the potentials put them, and those tagged 2 moved as one body. The undoped stacks' and crystalline oxides' values were calculated beforehand in the DFT code, with the same PAW files. A threshold shift is the vacuum step of a blank, which is the same stack with a layer of HfO₂, less this stack's.", "check_against_measurements": "This method missed its check: for six elements, differences between mean shifts were 0.32 V off, where 0.25 was allowed and predicting no change gives 0.44. That supports a large change's direction, and not its size. The other quantities are unchecked. No measured shift was compared for Lu. No measured shift was compared for W.", "limits": "There is no silicon channel, gate metal or fixed charge, and the layer was put at the interface by hand. The potentials have no explicit long-range electrostatics. PET-MAD's energies favour large dipoles more than r²SCAN's do, so it probably exaggerates differences between layers. The slab's free faces can set its gap. The melt's height is fixed by an assumed volume for each oxide, which the added thickness mostly repeats.", "note": "This is one small glass. Its step scatters from glass to glass by 0.6 to 1.2 V, depending on the layer, so only the mean of many is a prediction. A state's shares are as the DFT code divides it among the atoms, and another division would give other shares.", "zero_of_the_shifts": "The blank only adds HfO₂ to HfO₂, which should shift nothing, yet its vacuum step lies 0.26 ± 0.05 V from that of the stack with no layer, for an unknown cause. So the zero of these shifts is unsure by about that much, and those from the blank were mostly more negative than the measured ones. This layer's mean shift is negative from the blank and positive from the stack with no layer, so the calculation doesn't show which way it moves a threshold.", "threshold_shift_of_all_cells_V": {"mean": -0.104, "standard_error": 0.07, "cells": 127, "mean_from_the_stack_with_no_layer": 0.164}, "r2SCAN": {"vacuum_step_hafnia_less_silica_eV": -2.172, "slab_gap_eV": 3.345, "highest_filled_state_shares": {"O": 0.91, "Si": 0.03, "Hf": 0.0, "Lu": 0.05, "W": 0.0}, "lowest_empty_state_shares": {"O": 0.41, "Si": 0.01, "Hf": 0.02, "Lu": 0.02, "W": 0.54}, "threshold_shift_V": 1.424, "largest_force_left_eV_per_angstrom": 0.086, "dopants": {"Lu": {"effective_coordination_number": 4.98, "oxygen_bond_angstrom": 2.169, "share_of_its_oxygens_on_Si": 0.38, "share_of_its_oxygens_on_Hf": 0.48}, "W": {"effective_coordination_number": 4.02, "oxygen_bond_angstrom": 1.791, "share_of_its_oxygens_on_Si": 0.12, "share_of_its_oxygens_on_Hf": 0.25}}, "Si_O_Si_bridges": 41, "oxygens_on_one_Si": 14, "O_O_bonds": 0}, "structure_from_the_learned_potentials": {"cell_angstrom": [10.5, 10.5, 29.0], "elements": "O Si Si O Si Si O O O O O O O O Si Si O Si O O Si O Si O O O O O O O O O Si Si Si Si O Si O O O O O O O O O Si Si Si O O Si O Si Si Si O O Si O Si O O O O O O O O Si O O O O Hf O Hf Hf O O Hf O O Hf O O O O O O O O O Hf O O O O Hf Hf O Hf Hf Hf O O Hf O Hf O O Hf Hf Hf O Hf O Hf Hf O Hf O O O O O O O O O O O O Hf O O Hf O O Hf Hf O O O O O Lu W O Lu Lu Lu O O W O O O Lu O O O O O O Lu", "tags": "00111101010010011110101010000111100000111001111110000100010111100000100121211221211121122222111212121221122221222221121211111112212111122221121211111111111111111111111", "positions_angstrom": [[3.792, 8.636, 7.448], [7.759, 6.128, 5.714], [9.736, 1.12, 9.247], [4.476, 9.986, 12.035], [0.062, 8.718, 8.754], [0.892, 8.204, 11.701], [2.529, 9.743, 5.518], [4.016, 5.162, 9.604], [0.84, 8.974, 7.322], [9.701, 7.368, 8.676], [9.82, 1.981, 7.85], [0.315, 0.647, 5.83], [0.947, 8.614, 10.104], [5.934, 2.507, 5.424], [5.158, 8.145, 8.189], [2.992, 10.328, 12.723], [8.57, 3.673, 11.349], [3.194, 1.121, 8.822], [5.841, 6.798, 13.728], [5.305, 6.587, 7.806], [0.07, 10.215, 16.851], [7.894, 6.068, 7.326], [5.749, 5.344, 13.015], [7.062, 10.428, 5.378], [6.415, 2.685, 9.887], [6.581, 5.103, 5.266], [7.075, 1.338, 7.576], [5.059, 8.904, 5.141], [7.426, 7.683, 5.306], [5.039, 8.355, 9.802], [1.293, 6.582, 11.712], [6.014, 0.198, 9.943], [8.049, 5.23, 11.148], [0.003, 4.905, 5.853], [1.467, 10.311, 6.603], [2.9, 5.617, 5.648], [6.392, 8.9, 7.446], [5.436, 4.038, 5.732], [1.446, 3.663, 11.559], [4.237, 8.678, 16.396], [8.476, 1.325, 10.248], [0.161, 3.307, 5.7], [8.515, 2.015, 5.527], [6.495, 5.318, 11.555], [2.135, 9.003, 12.409], [0.461, 1.513, 10.229], [2.828, 2.382, 9.779], [7.577, 2.416, 11.019], [6.083, 1.432, 8.861], [7.073, 1.446, 5.958], [10.377, 5.223, 7.452], [4.625, 1.343, 8.156], [3.629, 8.592, 5.812], [8.447, 5.306, 9.596], [6.535, 8.962, 5.807], [9.963, 1.967, 6.23], [4.356, 5.309, 8.071], [2.305, 1.178, 12.097], [9.2, 5.596, 5.132], [1.728, 2.166, 10.967], [3.345, 10.326, 9.775], [4.741, 9.827, 10.449], [9.657, 10.058, 8.887], [1.372, 5.433, 5.18], [4.016, 4.548, 5.06], [2.956, 5.472, 7.273], [5.168, 4.098, 7.347], [2.117, 0.875, 7.677], [8.473, 0.958, 14.369], [3.246, 7.139, 5.24], [9.157, 5.873, 8.305], [10.058, 8.631, 12.487], [4.398, 7.435, 23.94], [4.757, 2.298, 16.381], [0.901, 10.25, 23.895], [6.077, 10.363, 19.829], [4.575, 9.004, 20.219], [0.9, 3.63, 22.405], [4.401, 8.881, 22.418], [0.774, 9.022, 20.26], [6.152, 5.045, 21.923], [2.667, 4.864, 19.828], [7.856, 4.172, 20.088], [4.46, 3.78, 20.321], [4.4, 3.629, 22.407], [4.168, 5.99, 19.089], [7.058, 2.111, 12.542], [6.152, 10.294, 21.933], [0.899, 4.995, 23.88], [7.898, 10.249, 23.894], [7.902, 4.996, 23.88], [2.65, 5.043, 21.924], [6.561, 6.972, 19.316], [3.543, 0.586, 17.819], [4.307, 0.232, 15.876], [7.898, 2.191, 23.936], [3.581, 5.202, 15.805], [7.898, 7.436, 23.938], [2.806, 8.223, 18.793], [6.149, 6.291, 23.51], [5.89, 8.058, 15.258], [4.398, 2.189, 23.938], [0.9, 8.883, 22.42], [2.704, 10.213, 19.534], [7.888, 2.918, 18.247], [2.651, 2.515, 22.122], [9.65, 7.768, 22.128], [7.9, 8.882, 22.419], [9.649, 10.295, 21.938], [5.992, 5.204, 19.817], [6.149, 7.768, 22.127], [2.649, 10.296, 21.935], [9.649, 6.29, 23.51], [9.648, 1.048, 23.519], [2.65, 6.291, 23.51], [1.125, 5.657, 14.276], [9.814, 5.196, 19.776], [0.9, 2.191, 23.934], [9.753, 10.484, 19.873], [6.149, 1.044, 23.517], [3.163, 0.148, 14.289], [0.819, 7.874, 18.521], [4.221, 4.945, 12.805], [9.032, 1.712, 19.309], [0.823, 3.801, 20.259], [1.106, 0.98, 19.652], [4.282, 1.031, 20.076], [9.649, 2.516, 22.124], [4.404, 10.247, 23.892], [9.586, 4.079, 18.124], [4.401, 4.995, 23.88], [6.061, 4.032, 18.13], [9.548, 9.427, 18.01], [6.436, 1.549, 18.73], [4.708, 7.82, 18.281], [9.651, 5.043, 21.922], [6.148, 2.516, 22.124], [7.898, 3.63, 22.405], [2.65, 7.769, 22.128], [2.747, 3.473, 18.383], [4.467, 2.32, 18.5], [2.65, 1.046, 23.518], [7.938, 9.492, 20.26], [0.9, 7.436, 23.939], [10.462, 9.506, 15.44], [1.239, 6.51, 16.984], [7.865, 8.199, 15.598], [2.933, 5.246, 11.274], [7.867, 2.606, 14.257], [6.471, 4.241, 14.073], [8.989, 9.314, 14.13], [7.84, 7.953, 17.837], [0.711, 2.584, 18.256], [5.919, 6.695, 16.792], [1.164, 3.673, 16.255], [1.802, 5.243, 15.858], [1.411, 9.692, 17.596], [8.938, 6.102, 12.118], [7.519, 2.943, 16.068], [0.022, 4.939, 12.654], [9.307, 3.523, 13.95], [6.173, 9.307, 18.11], [10.28, 1.27, 16.906], [9.435, 6.879, 18.78], [1.169, 6.222, 19.724], [5.905, 10.07, 14.964], [5.519, 4.348, 16.066]]}, "structure_after_r2SCAN": {"cell_angstrom": [10.5, 10.5, 29.0], "elements": "O Si Si O Si Si O O O O O O O O Si Si O Si O O Si O Si O O O O O O O O O Si Si Si Si O Si O O O O O O O O O Si Si Si O O Si O Si Si Si O O Si O Si O O O O O O O O Si O O O O Hf O Hf Hf O O Hf O O Hf O O O O O O O O O Hf O O O O Hf Hf O Hf Hf Hf O O Hf O Hf O O Hf Hf Hf O Hf O Hf Hf O Hf O O O O O O O O O O O O Hf O O Hf O O Hf Hf O O O O O Lu W O Lu Lu Lu O O W O O O Lu O O O O O O Lu", "tags": "00111101010010011110101010000111100000111001111110000100010111100000100121211221211121122222111212121221122221222221121211111112212111122221121211111111111111111111111", "positions_angstrom": [[3.792, 8.636, 7.448], [7.759, 6.128, 5.714], [9.776, 1.033, 9.19], [4.512, 9.88, 12.004], [0.089, 8.668, 8.737], [0.973, 7.989, 11.59], [2.529, 9.743, 5.518], [4.026, 5.119, 9.603], [0.84, 8.974, 7.322], [9.689, 7.352, 8.681], [9.82, 1.981, 7.85], [0.315, 0.647, 5.83], [1.045, 8.503, 10.029], [5.934, 2.507, 5.424], [5.158, 8.145, 8.189], [3.032, 10.072, 12.72], [8.673, 3.566, 11.29], [3.208, 1.062, 8.826], [5.784, 6.294, 13.634], [5.305, 6.587, 7.806], [0.415, 9.486, 16.616], [7.894, 6.068, 7.326], [5.776, 4.828, 12.955], [7.062, 10.428, 5.378], [6.458, 2.641, 9.886], [6.581, 5.103, 5.266], [7.075, 1.338, 7.576], [5.059, 8.904, 5.141], [7.426, 7.683, 5.306], [5.088, 8.304, 9.8], [1.285, 6.351, 11.601], [6.022, 0.165, 9.918], [8.054, 5.106, 11.146], [0.003, 4.905, 5.853], [1.467, 10.311, 6.603], [2.9, 5.617, 5.648], [6.392, 8.9, 7.446], [5.436, 4.038, 5.732], [1.381, 3.405, 11.575], [4.568, 8.069, 16.327], [8.514, 1.247, 10.157], [0.161, 3.307, 5.7], [8.515, 2.015, 5.527], [6.496, 4.967, 11.491], [2.225, 8.724, 12.356], [0.525, 1.277, 10.186], [2.866, 2.255, 9.884], [7.654, 2.321, 10.957], [6.086, 1.41, 8.855], [7.073, 1.446, 5.958], [10.377, 5.223, 7.452], [4.625, 1.343, 8.156], [3.629, 8.592, 5.812], [8.486, 5.292, 9.617], [6.535, 8.962, 5.807], [9.963, 1.967, 6.23], [4.356, 5.309, 8.071], [2.27, 0.92, 12.164], [9.2, 5.596, 5.132], [1.729, 1.922, 11.019], [3.374, 10.239, 9.733], [4.769, 9.77, 10.424], [9.648, 9.978, 8.844], [1.372, 5.433, 5.18], [4.016, 4.548, 5.06], [2.956, 5.472, 7.273], [5.168, 4.098, 7.347], [2.117, 0.875, 7.677], [8.7, 0.565, 14.211], [3.246, 7.139, 5.24], [9.157, 5.873, 8.305], [10.111, 8.411, 12.31], [4.823, 6.702, 23.789], [5.139, 1.605, 16.291], [1.326, 9.516, 23.744], [6.509, 9.645, 19.68], [5.007, 8.273, 20.088], [1.325, 2.896, 22.254], [4.826, 8.148, 22.267], [1.184, 8.306, 20.105], [6.578, 4.311, 21.773], [3.071, 4.125, 19.677], [8.27, 3.459, 19.949], [4.866, 3.047, 20.183], [4.825, 2.895, 22.257], [4.565, 5.3, 19.013], [7.228, 1.847, 12.455], [6.577, 9.561, 21.783], [1.324, 4.262, 23.73], [8.323, 9.516, 23.744], [8.327, 4.263, 23.73], [3.076, 4.31, 21.774], [6.976, 6.252, 19.15], [3.869, -0.095, 17.718], [4.598, -0.376, 15.758], [8.323, 1.458, 23.785], [3.875, 4.54, 15.684], [8.323, 6.703, 23.788], [3.188, 7.55, 18.671], [6.574, 5.558, 23.36], [6.137, 7.435, 15.175], [4.823, 1.456, 23.788], [1.325, 8.15, 22.27], [3.116, 9.503, 19.439], [8.273, 2.245, 18.13], [3.076, 1.781, 21.972], [10.075, 7.035, 21.978], [8.325, 8.149, 22.268], [10.074, 9.562, 21.788], [6.389, 4.51, 19.698], [6.574, 7.035, 21.977], [3.074, 9.562, 21.785], [10.074, 5.556, 23.36], [10.073, 0.314, 23.369], [3.075, 5.558, 23.36], [1.512, 5.015, 14.013], [10.239, 4.487, 19.616], [1.325, 1.458, 23.784], [10.162, 9.778, 19.711], [6.574, 0.31, 23.366], [3.301, -0.244, 14.298], [1.208, 7.185, 18.326], [4.29, 4.324, 12.713], [9.442, 1.0, 19.142], [1.239, 3.072, 20.118], [1.513, 0.245, 19.457], [4.712, 0.294, 19.959], [10.074, 1.783, 21.974], [4.829, 9.514, 23.741], [9.989, 3.374, 17.984], [4.826, 4.262, 23.73], [6.433, 3.33, 18.053], [9.943, 8.734, 17.859], [6.847, 0.843, 18.6], [5.081, 7.123, 18.17], [10.076, 4.31, 21.772], [6.573, 1.782, 21.973], [8.324, 2.897, 22.255], [3.076, 7.036, 21.977], [3.159, 2.763, 18.223], [4.872, 1.604, 18.385], [3.075, 0.313, 23.367], [8.355, 8.761, 20.113], [1.325, 6.702, 23.788], [10.586, 8.858, 15.203], [1.512, 5.865, 16.737], [8.112, 7.522, 15.486], [2.952, 4.924, 11.276], [8.104, 2.212, 14.138], [6.632, 3.816, 14.007], [8.995, 8.868, 13.992], [8.241, 7.265, 17.682], [1.12, 1.878, 18.06], [6.177, 5.976, 16.662], [1.467, 3.038, 16.084], [2.104, 4.594, 15.632], [1.776, 8.876, 17.244], [8.842, 5.948, 12.227], [7.821, 2.489, 15.963], [0.0, 4.732, 12.564], [9.532, 3.157, 13.841], [6.566, 8.604, 17.964], [10.702, 0.552, 16.739], [9.832, 6.182, 18.652], [1.598, 5.474, 19.467], [6.178, 9.426, 14.773], [5.826, 3.783, 16.032]]}, "run_times": ["melt and quench of 2 cells with the learned potential PET-MAD, 64 runs (167 atoms): 3,317 to 6,830 s each on 4 vCPUs (AMD EPYC).", "r²SCAN relaxation, 128 runs (167 atoms): 148 to 882 s each on 16 vCPUs (AMD EPYC, Intel Xeon).", "HSE06 single point, 4 runs (167 atoms): 535 to 853 s each on 16 vCPUs (AMD EPYC, Intel Xeon)."]}